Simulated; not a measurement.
{"material": "amorphous SiO₂/largely crystalline HfO₂ with an oxide layer of 50% Ga and 50% Sc", "family": "dipole layers between amorphous silica and largely crystalline hafnia", "design": {"dopant": "Ga", "codopant": "Sc", "share": 50}, "added_cations_1e14_per_cm2": {"Ga": 3.63, "Sc": 3.63}, "method": "Learned potentials made this structure. NEP89 quenched the two films, and PET-MAD relaxed them, and then, with every mass set to 25 u, melted the middle of the stack at 5000 K, held it at 3200 K for 4.5 ps, cooled it to 1400 K in 9 ps and then to 100 K, and relaxed it. r²SCAN at 500 eV (PAW, Γ point, dipole correction) then relaxed it for up to 12 steps, towards 0.12 eV/Å. Atoms tagged 0 stayed where the potentials put them, and those tagged 2 moved as one body. The undoped stacks' and crystalline oxides' values were calculated beforehand in the DFT code, with the same PAW files. A threshold shift is the vacuum step of a blank, which is the same stack with a layer of HfO₂, less this stack's.", "check_against_measurements": "This method missed its check: for six elements, differences between mean shifts were 0.32 V off, where 0.25 was allowed and predicting no change gives 0.44. That supports a large change's direction, and not its size. The other quantities are unchecked. No measured shift was compared for Ga. Measured with Sc alone, in other stacks: −0.05 V for a whole film of its oxide, with fixed charge taken out (Adachi et al., ECS Transactions 11(4), 157, 2007).", "limits": "There is no silicon channel, gate metal or fixed charge, and the layer was put at the interface by hand. The potentials have no explicit long-range electrostatics. PET-MAD's energies favour large dipoles more than r²SCAN's do, so it probably exaggerates differences between layers. The slab's free faces can set its gap. The melt's height is fixed by an assumed volume for each oxide, which the added thickness mostly repeats.", "note": "This is one small glass. Its step scatters from glass to glass by 0.6 to 1.2 V, depending on the layer, so only the mean of many is a prediction. A state's shares are as the DFT code divides it among the atoms, and another division would give other shares.", "zero_of_the_shifts": "The blank only adds HfO₂ to HfO₂, which should shift nothing, yet its vacuum step lies 0.26 ± 0.05 V from that of the stack with no layer, for an unknown cause. So the zero of these shifts is unsure by about that much, and those from the blank were mostly more negative than the measured ones. This layer's mean shift is negative from the blank and positive from the stack with no layer, so the calculation doesn't show which way it moves a threshold.", "threshold_shift_of_all_cells_V": {"mean": -0.052, "standard_error": 0.061, "cells": 126, "mean_from_the_stack_with_no_layer": 0.207}, "r2SCAN": {"vacuum_step_hafnia_less_silica_eV": -1.581, "slab_gap_eV": 4.395, "highest_filled_state_shares": {"O": 0.95, "Si": 0.01, "Hf": 0.02, "Ga": 0.01, "Sc": 0.0}, "lowest_empty_state_shares": {"O": 0.39, "Si": 0.0, "Hf": 0.6, "Ga": 0.0, "Sc": 0.01}, "threshold_shift_V": 0.153, "largest_force_left_eV_per_angstrom": 0.095, "dopants": {"Ga": {"effective_coordination_number": 4.16, "oxygen_bond_angstrom": 1.87, "share_of_its_oxygens_on_Si": 0.46, "share_of_its_oxygens_on_Hf": 0.38}, "Sc": {"effective_coordination_number": 5.02, "oxygen_bond_angstrom": 2.09, "share_of_its_oxygens_on_Si": 0.21, "share_of_its_oxygens_on_Hf": 0.68}}, "Si_O_Si_bridges": 43, "oxygens_on_one_Si": 10, "O_O_bonds": 0}, "structure_from_the_learned_potentials": {"cell_angstrom": [10.5, 10.5, 29.0], "elements": "O Si Si Si O O O Si O O O Si Si O Si O Si Si Si O Si O O Si O O O Si Si O O O O O Si O O Si O O Si O O O O Si O O Si O O O O Si O Si O O O Si Si O O Si O O O O O O O O O O O O O O O Hf O O O Hf O O O Hf O O Hf O Hf O O O O Hf O O O Hf O O Hf O O Hf Hf Hf O O O Hf O Hf O O O O O Hf Hf Hf Hf O O O Hf Hf O O Hf O O O Hf Hf Hf O Hf O O O Ga Ga Sc O Sc Ga O O O O O Sc O O Sc O O O O Ga", "tags": "00111100000110111001000110100110001110100111110011010100111110001101111012212111111212121221211121122221122121122121221212122111122212221121222111111111111111111111", "positions_angstrom": [[3.377, 3.662, 6.028], [4.443, 4.417, 7.012], [7.087, 6.465, 9.219], [3.063, 9.907, 12.346], [8.458, 1.143, 16.01], [4.561, 3.978, 11.13], [4.053, 10.207, 8.477], [3.452, 9.07, 7.474], [10.32, 10.194, 5.842], [0.429, 7.787, 7.125], [9.6, 4.135, 7.34], [3.256, 7.025, 12.859], [4.697, 0.295, 9.851], [0.727, 4.237, 5.384], [5.183, 2.469, 16.061], [4.096, 1.771, 9.888], [0.904, 8.068, 11.419], [1.226, 7.245, 8.473], [0.24, 4.218, 8.458], [4.952, 5.409, 16.441], [5.361, 7.169, 6.956], [0.87, 9.965, 8.297], [9.397, 2.346, 5.351], [8.334, 7.853, 11.491], [0.818, 1.296, 10.069], [4.699, 8.564, 6.57], [8.202, 1.359, 11.646], [9.644, 3.925, 5.753], [10.428, 0.563, 8.972], [1.606, 9.49, 11.712], [9.028, 10.496, 9.588], [4.219, 6.012, 6.889], [7.773, 5.666, 7.984], [6.551, 6.678, 5.964], [0.731, 2.758, 10.743], [6.692, 3.253, 15.687], [10.219, 3.697, 9.873], [0.819, 9.331, 6.797], [3.452, 0.616, 18.129], [2.749, 7.837, 8.312], [1.814, 3.294, 6.231], [7.657, 9.316, 11.515], [2.977, 0.771, 13.152], [3.489, 8.592, 13.253], [9.323, 3.621, 16.222], [5.438, 5.224, 11.611], [6.019, 4.172, 6.619], [0.948, 5.666, 8.57], [7.777, 0.163, 10.628], [6.34, 0.372, 9.883], [9.992, 1.498, 7.718], [1.856, 6.903, 12.032], [1.41, 1.772, 5.821], [3.706, 3.308, 9.969], [2.364, 9.515, 6.346], [7.235, 5.285, 6.474], [4.455, 6.486, 11.933], [2.188, 3.438, 10.589], [0.65, 7.823, 9.862], [9.29, 1.722, 12.81], [8.241, 2.666, 15.46], [4.112, 3.984, 8.537], [5.928, 7.349, 8.484], [10.37, 1.303, 6.137], [8.244, 7.323, 9.958], [0.022, 2.568, 12.163], [1.483, 3.366, 7.829], [9.902, 8.003, 12.077], [4.16, 9.98, 11.141], [8.511, 2.686, 13.872], [4.766, 2.919, 17.586], [8.346, 4.826, 5.358], [1.761, 1.391, 15.905], [3.528, 5.359, 21.832], [0.027, 0.108, 21.828], [4.203, 2.989, 14.898], [7.027, 7.887, 21.641], [7.241, 4.385, 18.451], [5.056, 3.921, 19.809], [3.48, 8.027, 19.53], [5.331, 6.705, 19.968], [5.092, 8.792, 16.791], [0.208, 6.152, 14.386], [0.028, 3.885, 23.217], [10.23, 9.916, 16.839], [8.776, 2.592, 23.588], [8.842, 1.778, 19.878], [1.778, 1.222, 22.111], [5.408, 0.887, 16.014], [5.277, 7.844, 23.597], [3.528, 3.884, 23.214], [3.447, 6.66, 18.046], [5.28, 1.221, 22.111], [5.226, 9.147, 19.445], [1.718, 6.747, 20.038], [3.102, 6.182, 14.276], [3.526, 2.633, 21.628], [8.864, 0.478, 18.13], [7.048, 1.396, 18.13], [1.782, 5.032, 23.648], [3.528, 0.106, 21.825], [8.778, 6.477, 22.128], [1.777, 2.591, 23.582], [10.157, 4.49, 18.817], [6.136, 5.325, 14.841], [8.778, 10.288, 23.645], [0.029, 5.361, 21.836], [7.133, 8.158, 19.509], [0.027, 9.141, 23.224], [1.773, 10.266, 17.194], [7.866, 6.088, 15.592], [5.278, 2.59, 23.583], [0.02, 2.637, 21.63], [6.901, 8.046, 16.195], [5.278, 5.031, 23.647], [10.488, 7.992, 19.51], [0.019, 7.888, 21.642], [8.775, 7.845, 23.603], [0.084, 1.773, 17.847], [7.026, 2.635, 21.629], [6.995, 6.879, 17.913], [8.777, 1.224, 22.114], [6.802, 2.756, 19.559], [5.28, 6.473, 22.125], [7.029, 3.884, 23.216], [9.017, 9.425, 19.508], [1.741, 9.091, 18.991], [5.303, 1.34, 19.966], [5.418, 0.073, 17.875], [3.528, 9.14, 23.22], [7.03, 5.36, 21.833], [1.779, 10.287, 23.642], [0.301, 2.783, 19.564], [5.277, 10.286, 23.643], [1.775, 7.845, 23.595], [8.78, 5.033, 23.649], [5.393, 5.334, 18.409], [3.568, 2.382, 19.377], [7.028, 9.139, 23.223], [2.133, 3.798, 19.147], [1.778, 6.474, 22.125], [7.029, 0.106, 21.828], [3.526, 7.884, 21.64], [8.714, 6.848, 19.993], [9.412, 10.24, 15.182], [1.597, 5.114, 14.717], [1.495, 5.518, 18.309], [7.765, 6.871, 12.604], [9.091, 6.986, 14.082], [0.668, 2.934, 16.226], [1.527, 4.597, 16.539], [9.886, 0.437, 13.599], [1.369, 3.332, 14.329], [10.392, 6.867, 17.879], [8.426, 8.714, 15.025], [3.831, 7.43, 15.997], [6.099, 4.749, 12.988], [7.342, 9.456, 17.715], [8.848, 5.453, 17.677], [6.416, 5.553, 10.362], [5.63, 7.269, 14.812], [2.432, 8.824, 16.163], [1.807, 1.451, 20.056], [2.7, 2.037, 14.388]]}, "structure_after_r2SCAN": {"cell_angstrom": [10.5, 10.5, 29.0], "elements": "O Si Si Si O O O Si O O O Si Si O Si O Si Si Si O Si O O Si O O O Si Si O O O O O Si O O Si O O Si O O O O Si O O Si O O O O Si O Si O O O Si Si O O Si O O O O O O O O O O O O O O O Hf O O O Hf O O O Hf O O Hf O Hf O O O O Hf O O O Hf O O Hf O O Hf Hf Hf O O O Hf O Hf O O O O O Hf Hf Hf Hf O O O Hf Hf O O Hf O O O Hf Hf Hf O Hf O O O Ga Ga Sc O Sc Ga O O O O O Sc O O Sc O O O O Ga", "tags": "00111100000110111001000110100110001110100111110011010100111110001101111012212111111212121221211121122221122121122121221212122111122212221121222111111111111111111111", "positions_angstrom": [[3.377, 3.662, 6.028], [4.443, 4.417, 7.012], [7.075, 6.443, 9.225], [3.096, 10.0, 12.333], [8.712, 1.375, 16.028], [4.467, 4.05, 11.177], [4.053, 10.207, 8.477], [3.452, 9.07, 7.474], [10.32, 10.194, 5.842], [0.429, 7.787, 7.125], [9.6, 4.135, 7.34], [3.396, 7.138, 12.822], [4.747, 0.294, 9.834], [0.727, 4.237, 5.384], [5.378, 2.809, 15.99], [4.243, 1.807, 9.887], [0.984, 8.094, 11.412], [1.226, 7.245, 8.473], [0.24, 4.218, 8.458], [5.41, 5.764, 16.252], [5.361, 7.169, 6.956], [0.87, 9.965, 8.297], [9.397, 2.346, 5.351], [8.376, 7.792, 11.602], [0.798, 1.286, 10.085], [4.699, 8.564, 6.57], [8.288, 1.32, 11.665], [9.644, 3.925, 5.753], [10.428, 0.563, 8.972], [1.628, 9.535, 11.74], [9.048, 10.449, 9.594], [4.219, 6.012, 6.889], [7.773, 5.666, 7.984], [6.551, 6.678, 5.964], [0.748, 2.764, 10.721], [6.898, 3.535, 15.599], [10.217, 3.692, 9.865], [0.819, 9.331, 6.797], [3.74, 0.95, 18.055], [2.749, 7.837, 8.312], [1.814, 3.294, 6.231], [7.731, 9.271, 11.595], [3.031, 0.888, 13.095], [3.569, 8.704, 13.241], [9.529, 3.852, 16.115], [5.445, 5.236, 11.589], [6.019, 4.172, 6.619], [0.948, 5.666, 8.57], [7.832, 0.109, 10.674], [6.391, 0.293, 9.924], [9.992, 1.498, 7.718], [1.993, 6.965, 12.006], [1.41, 1.772, 5.821], [3.737, 3.311, 9.968], [2.364, 9.515, 6.346], [7.235, 5.285, 6.474], [4.597, 6.608, 11.887], [2.204, 3.399, 10.519], [0.674, 7.833, 9.87], [9.378, 1.775, 12.797], [8.414, 2.874, 15.423], [4.112, 3.984, 8.537], [5.928, 7.349, 8.484], [10.37, 1.303, 6.137], [8.207, 7.238, 10.083], [0.085, 2.65, 12.16], [1.483, 3.366, 7.829], [9.985, 7.969, 12.089], [4.159, 10.004, 11.108], [8.611, 2.772, 13.826], [4.964, 3.39, 17.487], [8.346, 4.826, 5.358], [1.897, 1.542, 15.82], [3.831, 5.583, 21.791], [0.33, 0.332, 21.788], [4.318, 3.157, 14.843], [7.33, 8.11, 21.6], [7.533, 4.618, 18.385], [5.367, 4.162, 19.756], [3.81, 8.18, 19.48], [5.605, 6.9, 19.908], [5.379, 9.055, 16.765], [0.571, 6.437, 14.522], [0.331, 4.109, 23.176], [10.525, 10.152, 16.903], [9.079, 2.816, 23.548], [9.14, 2.009, 19.868], [2.08, 1.446, 22.07], [5.658, 1.231, 16.059], [5.58, 8.068, 23.556], [3.831, 4.108, 23.173], [3.76, 6.839, 17.95], [5.582, 1.445, 22.07], [5.497, 9.37, 19.41], [2.022, 6.964, 19.987], [3.365, 6.327, 14.25], [3.829, 2.857, 21.587], [9.137, 0.732, 18.147], [7.322, 1.662, 18.122], [2.084, 5.256, 23.607], [3.83, 0.33, 21.784], [9.08, 6.701, 22.087], [2.08, 2.815, 23.541], [10.431, 4.733, 18.758], [6.543, 5.744, 14.599], [9.081, 10.512, 23.604], [0.331, 5.585, 21.795], [7.428, 8.378, 19.482], [0.33, 9.365, 23.183], [2.086, 10.494, 17.188], [8.209, 6.385, 15.594], [5.581, 2.814, 23.542], [0.323, 2.861, 21.589], [7.192, 8.305, 16.196], [5.581, 5.254, 23.606], [10.8, 8.234, 19.466], [0.322, 8.112, 21.601], [9.078, 8.069, 23.562], [0.323, 2.06, 17.819], [7.329, 2.858, 21.588], [7.281, 7.122, 17.888], [9.08, 1.448, 22.073], [7.102, 3.026, 19.539], [5.583, 6.697, 22.084], [7.332, 4.108, 23.175], [9.314, 9.658, 19.498], [2.079, 9.306, 18.958], [5.585, 1.593, 19.911], [5.701, 0.33, 17.86], [3.831, 9.364, 23.179], [7.333, 5.584, 21.792], [2.082, 10.511, 23.601], [0.596, 3.047, 19.535], [5.58, 10.51, 23.602], [2.078, 8.069, 23.554], [9.082, 5.256, 23.608], [5.662, 5.532, 18.261], [3.849, 2.668, 19.345], [7.331, 9.363, 23.182], [2.408, 4.076, 19.18], [2.081, 6.698, 22.084], [7.332, 0.33, 21.788], [3.828, 8.108, 21.599], [9.019, 7.08, 19.957], [9.723, 10.486, 15.25], [1.885, 5.259, 14.733], [1.771, 5.745, 18.245], [7.924, 6.862, 12.837], [9.473, 7.256, 14.168], [0.847, 3.112, 16.172], [1.787, 4.715, 16.531], [10.057, 0.543, 13.588], [1.534, 3.524, 14.262], [10.688, 7.117, 17.835], [8.743, 8.959, 15.074], [4.156, 7.7, 15.889], [6.17, 4.794, 12.934], [7.622, 9.708, 17.716], [9.117, 5.693, 17.618], [6.391, 5.47, 10.3], [5.949, 7.651, 14.7], [2.741, 9.074, 16.141], [2.099, 1.696, 20.01], [2.845, 2.194, 14.322]]}, "run_times": ["melt and quench of 2 cells with the learned potential PET-MAD, 64 runs (164 atoms): 2,582 to 6,351 s each on 4 vCPUs (AMD EPYC, Intel Xeon).", "r²SCAN relaxation, 127 runs (164 atoms): 113 to 1,102 s each on 16 vCPUs (AMD EPYC, Intel Xeon).", "HSE06 single point, 4 runs (164 atoms): 692 to 893 s each on 16 vCPUs (AMD EPYC, Intel Xeon)."]}